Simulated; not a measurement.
{"formula": "SnTa2O6", "space_group": "C2/c", "property": "point defect", "of": {"defect": "Ni on Ta's site"}, "method": {"name": "HSE06 supercell at one k-point, with the atoms held where r²SCAN left them after a search in PBEsol, and corrected for its size", "program": "VASP 6.6.1, with our DFT code for the band gap and the permittivities, and pydefect 0.10.1 for the correction", "known_error": "Twelve levels of V to Ni in five semiconductors, none an oxide or halide, lay 0.2 eV too near the valence band on average and up to 0.75."}, "notes": ["Charges from +1 to −4 were calculated, in a supercell of 72 atoms whose images lie 10.4 Å apart. There, at one mean-value k-point, away from Γ, VASP relaxed 26 defect structures with PBEsol, and then, with r²SCAN, the best at each charge that the defect held. A relaxation stops, often at its first step in the second functional, once it is predicted to gain under 4 meV more in the first or 8 meV in the second, and that gain is counted. One that runs out of steps may have up to 50 meV left. The size correction (after Kumagai and Oba) uses a static permittivity of 21 to 123 by axis.", "Where Ni has a partly filled d or f shell, its levels are less sure, since its structures and spins are r²SCAN's, and a hybrid too can misplace such a shell.", "Only the nearest neighbours are listed, so longer bonds may be left out.", "In such a compound of Ta, HSE06's gap may be too wide as well as too narrow, and the levels' depths err with it.", "The remaining notes are on the crystal's structure and ground state.", "The gap in r²SCAN is typically 20 to 30% too narrow, by our tests."], "caution": "Some of these results are doubtful; see the notes after them.", "values": {"host_band_gap_eV": 3.03, "stable_charges": [0, -1, -2, -3], "further_charges_may_be_stable": true, "transition_levels": [{"charges": "0/-1", "above_valence_band_eV": null, "below_conduction_band_eV": null}, {"charges": "-1/-2", "above_valence_band_eV": null, "below_conduction_band_eV": null}, {"charges": "-2/-3", "above_valence_band_eV": 0.53, "below_conduction_band_eV": 2.51}]}, "structure": {"cell": {"a": 17.264, "b": 4.87, "c": 5.556, "beta": 91.38}, "sites": [["Sn", "4e", 0, 0.2289, 0.25], ["Ta", "8f", 0.1699, 0.2434, 0.6635], ["O", "8f", 0.073, 0.08, 0.5945], ["O", "8f", 0.1442, 0.4594, 0.928], ["O", "8f", 0.2188, 0.062, 0.3515]], "relaxed_in": "r²SCAN", "starting_structure": "a calculated one from the Materials Project"}, "ground_state": {"method": "r²SCAN", "program": "our DFT code", "energy_above_hull_meV_per_atom": 0, "magnetic_order": "none"}, "notes_on_the_results": {"notes": ["VASP then ran HSE06 on four of the defect's structures and on the perfect cell, with the atoms held. Those are the states that were stable in r²SCAN or might become so, and the hybrid hasn't tested any other charge. The valence-band top is the perfect cell's highest level, moved by r²SCAN's step from its k-point to the true top, and the gap of 3.0 eV is HSE06's by our DFT code. These values leave out spin–orbit coupling, which narrows the ground state's gap by 0.05 eV.", "A carrier is widely spread in the hybrid. In so small a cell its exchange with itself and the size correction then make its level too deep, so that isn't settled. In our tests such acceptors came out 0.15 to 0.35 eV deeper than measured.", "As the Fermi level rises through the gap, the defect's charge goes from 0 to −1, then −2, then −3. (0/−1) isn't settled: at a charge of 0, a further hole may well be held like the one before it, but this method can't show by how much. (−1/−2) isn't settled, and came out 0.29 eV above the valence-band top and 2.75 eV below the conduction-band bottom. (−2/−3) lies 0.53 eV above the valence-band top and 2.51 eV below the conduction-band bottom. It isn't known whether the defect can turn positive.", "Counting from the valence-band top, the study from r²SCAN's energies, in the same gap, has (+1/−2) unsettled at 0.12 eV; (−2/−3) at 0.42 eV. Not all of that study's levels are settled.", "At a charge of −3, with two unpaired electrons and 88% of the atoms' spin on one Ni, it has 6 O at 1.96 to 2.15 Å, where Ta had 6 O at 1.87 to 2.15 Å. At a charge of −2, with three unpaired electrons and 62% of the atoms' spin on one Ni, it has 6 O at 1.96 to 2.17 Å, where Ta had 6 O at 1.87 to 2.15 Å. At a charge of −1, with two unpaired electrons and 58% of the atoms' spin on one Ni, it has 6 O at 1.97 to 2.16 Å, where Ta had 6 O at 1.87 to 2.15 Å.", "At a charge of −2, HSE06 leaves a force of 1.1 eV/Å, net of any in the perfect cell, on an atom, so that state might gain up to some tenths of an eV by relaxing. At a charge of −1 and −2 a carrier has a wide orbital, which in so small a cell gains up to 0.14 eV too much by exchange with itself, so it may be bound that much less.", "The remaining notes are on the crystal's structure and ground state.", "The crystal's relaxation began in space group Cc with 18 atoms in the primitive cell, and ended within 0.03 Å of the higher symmetry of space group C2/c."]}, "run_times": {"this_property": ["Our DFT code, r²SCAN single point (18 atoms, 36 k-points): 8 s on 4 vCPUs (AMD EPYC).", "Our DFT code, HSE06 single point with band energies (18 atoms, 36 k-points, bands at 3 k-points): 67 s on 16 vCPUs (AMD EPYC).", "Our DFT code, r²SCAN single point with band energies (18 atoms, 100 k-points, bands at 4 k-points): 13 s on 4 vCPUs (AMD EPYC).", "Our DFT code, r²SCAN DFPT Γ-point phonons, permittivity and Born charges with their ground state (18 atoms, 72 k-points, further k-points of its own for the field's response): 49 s on 16 vCPUs (AMD EPYC).", "pydefect, finite-size charge corrections, 31 runs: 2 to 4 s each on 4 vCPUs (AMD EPYC), summing to 84 s.", "Its runs, timed or not, include those on the perfect crystal, and the semilocal search for the defect's structures."]}}